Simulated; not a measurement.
{"formula": "BaSr2As2", "space_group": "P-3m1", "property": "point defect", "of": {"defect": "interstitial Ba"}, "method": {"name": "HSE06 supercell at one k-point, with the atoms held where r²SCAN+rVV10 left them after a search in PBEsol, and corrected for its size", "program": "VASP 6.6.1, with our DFT code for the band gap and the permittivities, and pydefect 0.10.1 for the correction"}, "notes": ["Charges from +2 to 0 were calculated, in a supercell of 50 atoms whose images lie 11.9 Å apart. There, at one mean-value k-point, away from Γ, VASP relaxed six defect structures with PBEsol, and then, with r²SCAN+rVV10, the best at each charge that the defect held. A relaxation stops, often at its first step in the second functional, once it is predicted to gain under 4 meV more in the first or 8 meV in the second, and that gain is counted. One that runs out of steps may have up to 50 meV left. The size correction (after Kumagai and Oba) uses a static permittivity of 13.6 to 15.8 by axis.", "Only its likeliest places were calculated, so a lower one may have been missed. Only the nearest neighbours are listed, so longer bonds may be left out.", "The remaining notes are on the crystal's structure and ground state.", "The gap in r²SCAN+rVV10 is typically 20 to 30% too narrow, by our tests."], "caution": "Some of these results are doubtful; see the notes after them.", "values": {"host_band_gap_eV": 2.02, "stable_charges": [2, 1, 0], "further_charges_may_be_stable": true, "transition_levels": [{"charges": "+2/+1", "above_valence_band_eV": null, "below_conduction_band_eV": null}, {"charges": "+1/0", "above_valence_band_eV": null, "below_conduction_band_eV": null}]}, "structure": {"cell": {"a": 5.116, "c": 7.905}, "sites": [["Ba", "1a", 0, 0, 0], ["Sr", "2d", "1/3", "2/3", 0.3496], ["As", "2d", "1/3", "2/3", 0.7591]], "relaxed_in": "r²SCAN+rVV10", "starting_structure": "a calculated one from the Alexandria database"}, "ground_state": {"method": "r²SCAN+rVV10", "program": "our DFT code", "energy_above_hull_meV_per_atom": 2, "magnetic_order": "none"}, "notes_on_the_results": {"notes": ["VASP then ran HSE06 on two of the defect's structures and on the perfect cell, with the atoms held. Those are the states that were stable in r²SCAN or might become so, and the hybrid hasn't tested any other charge. The valence-band top is the perfect cell's highest level, moved by r²SCAN's step from its k-point to the true top, and the gap of 2.0 eV is HSE06's by our DFT code.", "A carrier is widely spread in the hybrid. In so small a cell its exchange with itself and the size correction then make its level too deep, so that isn't settled.", "As the Fermi level rises through the gap, the defect's charge goes from +2 to +1, then 0. (+2/+1) isn't settled, and came out 1.75 eV above the valence-band top and 0.28 eV below the conduction-band bottom. (+1/0) isn't settled: at a charge of 0, a further electron may well be held like the one before it, but this method can't show by how much. It isn't known whether the defect can turn negative.", "Counting from the valence-band top, the study from r²SCAN+rVV10's energies, in the same gap, has (+2/+1) shallow, about 0.18 eV from the conduction-band bottom by a hydrogen-like model; (+1/0) shallow, about 0.044 eV from the conduction-band bottom by a hydrogen-like model.", "At a charge of +2, it has 6 As at 3.40 to 3.47 Å, 6 Sr at 3.43 to 3.48 Å and 2 Ba at 4.03 Å. At a charge of +1, with one unpaired electron, it has 6 As at 3.38 to 3.46 Å, 6 Sr at 3.44 to 3.48 Å and 2 Ba at 4.01 Å.", "At a charge of +1 a carrier has a wide orbital, which in so small a cell gains up to 0.07 eV too much by exchange with itself, so it may be bound that much less."], "on_the_method": {"known_error": "This sort of defect wasn't checked systematically, but donors' levels deeper than 0.1 eV were 0.3 eV from measured ones on average, and anion vacancies' 0.5 eV."}}, "run_times": {"this_property": ["Our DFT code, r²SCAN single point, 2 runs (5 atoms): 7 s (75 k-points) and 9 s (288 k-points) on 4 vCPUs (AMD EPYC).", "Our DFT code, r²SCAN single point with band energies, 4 runs (5 atoms, 75 k-points): from 8 s (bands at 21 k-points) to 12 s (bands at 61 k-points) on 4 vCPUs (AMD EPYC), summing to 38 s.", "Our DFT code, HSE06 single point with band energies (5 atoms, 75 k-points, bands at 3 k-points): 32 s on 16 vCPUs (AMD EPYC).", "Our DFT code, r²SCAN single point with band energies (5 atoms, 144 k-points, bands at 4 k-points): 6 s on 4 vCPUs (AMD EPYC).", "Our DFT code, r²SCAN DFPT Γ-point phonons, permittivity and Born charges with their ground state (5 atoms, 108 k-points, further k-points of its own for the field's response): 24 s on 16 vCPUs (AMD EPYC).", "pydefect, finite-size charge corrections, 7 runs: 2 to 4 s each on 4 vCPUs, summing to 17 s.", "Its runs, timed or not, include those on the perfect crystal, and the semilocal search for the defect's structures."]}}